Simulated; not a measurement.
{"formula": "YOF", "space_group": "F-43m", "property": "Seebeck coefficient against doping and temperature", "of": {"carriers": "holes"}, "method": {"name": "Boltzmann equation at a constant relaxation time, on r²SCAN's bands with spin–orbit coupling", "program": "The DFT code and BoltzTraP2 26.3.1", "known_error": "In our only tests with gaps over 1 eV in r²SCAN, on three oxides and TiCoSb, whose gaps reach 2.2 eV, it fell short of all 14 measured coefficients, typically by a third."}, "notes": ["BoltzTraP2 interpolated the bands from 184 k-points that symmetry leaves distinct, and misses further points near the edges by about 1 meV.", "Each mass is that of one parabolic band with as many holes and the same conductivity or Seebeck coefficient.", "While one sign of carrier conducts, the coefficient depends on how the relaxation time changes with energy, and not on its length. The second set of values has scattering in proportion to the density of states, which in doped crystals missed measurements by more, nearly always falling short, and sometimes had the wrong sign.", "Doping only moves the Fermi level in the static crystal's bands, which is crude at 10²¹ per cm³. Phonon drag and polarons are left out, and whether the crystal can be so doped or so heated isn't calculated.", "The remaining notes are on the crystal's structure and ground state.", "The gap in r²SCAN is typically 20 to 30% too narrow, by our tests."], "caution": "Some of these results are doubtful; see the notes after them.", "values": {"net_doping_per_cm3": [1e+18, 1e+19, 1e+20, 1e+21], "seebeck_coefficient_microvolt_per_K": {"300 K": [874, 676, 478, 286], "600 K": [959, 760, 562, 365], "900 K": [991, 792, 594, 396]}, "seebeck_coefficient_with_scattering_by_density_of_states_microvolt_per_K": {"300 K": [792, 594, 398, 214], "600 K": [917, 719, 521, 327], "900 K": [973, 775, 577, 380]}, "conductivity_over_relaxation_time_1e18_per_ohm_m_s": {"300 K": [0.007, 0.07, 0.69, 6.8], "600 K": [0.0061, 0.061, 0.61, 6.1], "900 K": [0.0056, 0.056, 0.56, 5.5]}, "fermi_level_below_the_valence_band_top_eV": {"300 K": [-0.19, -0.13, -0.07, -0.01], "600 K": [-0.45, -0.33, -0.21, -0.09], "900 K": [-0.72, -0.54, -0.37, -0.18]}, "conductivity_mass_in_electron_masses": {"300 K": [4.0, 4.0, 4.1, 4.2], "600 K": [4.6, 4.6, 4.6, 4.6], "900 K": [5.1, 5.1, 5.1, 5.1]}, "seebeck_mass_in_electron_masses": {"300 K": [19, 19, 19, 20], "600 K": [18, 18, 18, 18], "900 K": [16, 16, 16, 16]}, "highest_power_factor_over_relaxation_time_1e10_W_per_m_K2_s": {"300 K": 55, "600 K": 81, "900 K": 87}, "doping_at_that_power_factor_per_cm3": {"300 K": 1e+21, "600 K": 1e+21, "900 K": 1e+21}, "seebeck_coefficient_at_that_power_factor_microvolt_per_K": {"300 K": 286, "600 K": 365, "900 K": 396}, "gap_of_these_bands_eV": 6.29}, "structure": {"cell": {"a": 5.382}, "sites": [["Y", "4a", 0, 0, 0], ["O", "4c", 0.25, 0.25, 0.25], ["F", "4d", 0.75, 0.75, 0.75]], "relaxed_in": "r²SCAN", "starting_structure": "a calculated one from the Materials Project"}, "ground_state": {"method": "r²SCAN", "program": "dft", "energy_above_hull_meV_per_atom": 47, "magnetic_order": "none"}, "notes_on_the_results": {"notes": ["The bands have a gap of 6.29 eV, against a gap of 6.31 eV without spin–orbit coupling.", "Within 0.3 eV of their top, the valence bands have maxima at a point near k = (1, 0.17, 0.17) (12 valleys, in one spin–orbit branch), at W (one valley, in one spin–orbit branch, 0.03 eV lower), at X (3 valleys, in one spin–orbit branch, 0.06 eV lower) and at X (3 valleys, 0.27 eV lower). Here k is in the reciprocal axes of the conventional cell. Valleys with a barrier of under 15 meV between them count as one. Where the coupling parts the spins, a valley that is named for a point may lie beside it.", "The highest power factor is sought among the dopings of 10¹⁷ to 10²¹ per cm³ that give the coefficient the carriers' own sign, and leave the Fermi level within 0.5 eV of the gap. At 300, 600 and 900 K it is still rising at one of those limits.", "The remaining notes are on the crystal's structure and ground state.", "The crystal lies 47 meV per atom above another structure of this formula, a measured one (COD 2106385) in space group R-3m."]}, "run_times": {"this_property": ["r²SCAN+SOC single point with band energies, 2 runs (3 atoms, 6×6×6 k-mesh): 6 s (bands at 45 k-points) and 11 s (bands at 171 k-points) on 4 vCPUs (AMD EPYC).", "BoltzTraP2, band interpolation and Boltzmann transport (3 atoms, 12 bands, 184 irreducible k-points): 20 s on 4 vCPUs (Intel Xeon).", "BoltzTraP2, band interpolation and search for valleys (3 atoms, 12 bands, 184 irreducible k-points): 6 s on 4 vCPUs (Intel Xeon).", "Together these used 2.9 vCPU-minutes."]}}